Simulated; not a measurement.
{"formula": "BaTi4Te8", "space_group": "R-3m", "property": "band gap", "method": {"name": "HSE06, without phonons or spin–orbit coupling", "program": "dft", "known_error": "In our tests HSE06 left no gap in two magnets that are measured to have one of about 1 eV or more."}, "notes": ["The calculation keeps the crystal's symmetry, so it could miss a gap that needs orbitals or charges to order, or atoms to pair.", "The remaining notes are on the crystal's structure and ground state.", "r²SCAN+rVV10 can give a metal moments that are too large, or that the real one lacks, and can choose the wrong order."], "caution": "Some of these results are doubtful; see the notes after them.", "values": {"band_gap_eV": 0.0, "sizes_of_the_largest_moments_within_atomic_spheres_μB": {"Ti": 0.83}}, "structure": {"cell": {"a": 7.744, "c": 25.075}, "sites": [["Ba", "3a", 0, 0, 0], ["Ti", "3b", 0, 0, 0.5], ["Ti", "9d", 0.5, 0, 0.5], ["Te", "6c", 0, 0, 0.2334], ["Te", "18h", 0.1636, 0.8364, 0.5663]], "relaxed_in": "r²SCAN+rVV10", "starting_structure": "a calculated one from the Alexandria database"}, "ground_state": {"method": "r²SCAN+rVV10", "program": "dft", "energy_above_hull_meV_per_atom": 59, "band_gap_eV": 0.0, "band_gap_with_spin_orbit_eV": 0.0, "magnetic_order": "ferromagnetic", "kind_of_order_is_decided_in_this_method": false}, "notes_on_the_results": {"notes": ["Neither spin has a gap at the Fermi level in HSE06.", "HSE06's state is the lower of two that were found with the d or f orbitals filled differently, by 15 meV per atom.", "The remaining notes are on the crystal's structure and ground state.", "The magnetic order is undecided, since the lowest states are too close to rank with confidence."]}, "run_times": {"this_property": ["HSE06 single point with band energies (13 atoms, 50 k-points, bands at 7 k-points, spin-polarised): 2.5 min on 16 vCPUs (AMD EPYC).", "HSE06 single point with band energies (13 atoms, 50 k-points, bands at 7 k-points, spin-polarised): 2.2 min on 32 vCPUs (AMD EPYC).", "PBEsol+U single point, 8 runs (13 atoms, 2×2×2 k-mesh, spin-polarised): 18 s to 5.0 min each on 4 vCPUs (AMD EPYC), summing to 15 min.", "PBEsol+U search for the lowest filling of the orbitals (13 atoms, 2×2×2 k-mesh, spin-polarised, light settings): 4.8 min on 4 vCPUs (AMD EPYC).", "PBEsol+U single point (13 atoms, 2×2×2 k-mesh, spin-polarised): 17 s on 4 vCPUs (AMD EPYC).", "Together these used 3.2 vCPU-hours."]}}